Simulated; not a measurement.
{"what": "Modifying a surface, as before an etch: NH₂ replaced by Br, on β-Si₃N₄(0001) with 6.0 NH₂ and 6.0 NH per nm²", "coverage": "1 exchange in the cell, which is 0.7 per nm², or 1/3 for each (1×1) cell of the unreconstructed face", "series": "The coverage changes, through 1, 3, 6 and 9 in the cell.", "method": "Plane-wave PAW DFT in our DFT code, with a smooth cutoff centred on 570 eV, a Γ-centred 2×2 mesh, a dipole correction, and Gaussian smearing of 0.02 eV, extrapolated to zero. Slabs and gases were relaxed in r²SCAN+rVV10. RPBE, rev-vdW-DF2 and HSE06 are single points on the r²SCAN+rVV10 structures and lattice, and of those only rev-vdW-DF2 has dispersion. The cell keeps the untreated lattice, so a modified layer can be strained. Energies have no zero-point, thermal or spin–orbit terms, and none is a barrier. Each slab's energy had a search for lower electronic states, spin-polarised ones included (a lighter one in HSE06). Each gas is the lowest of a few shapes, in each functional's own lowest spin, which needn't be the measured ground state.", "starting_surface": "H₄₅N₆₉Si₄₅, over 149.9 Å². The slab was cut from the bulk crystal, with five atomic planes. Its lowest layers are held at the bulk's places, and their cut bonds are capped with H. Its top was annealed with the learned potential PET-MAD-S 1.6, and r²SCAN+rVV10 then chose among several forms. The crystal's own narrow channels run straight through the slab, to its held back.", "search": "Basin hopping with short anneals, on the learned potentials PET-MAD-XS and PET-MAD-S (1.6), which have no spin, tried 4,317 structures, with the added atoms on the surface, in its bonds and beneath it. The lowest structures with other added elements were also tried here, first on a learned potential. The surface's own atoms could move, but none was added or lost beyond the exchange, which fixes only the net composition. A structure didn't count if a molecule had come off (but for a hydride that hydrogen bonds hold), if two like added atoms had bonded, if one lay among the held atoms, or if it stood over 6 Å above the starting top. DFT calculated 5 of them and relaxed 4, with PET-MAD-S choosing the optimiser's steps. The lowest in this cell needn't be the real surface's form, nor one that it can reach.", "known_errors": "This surface's values haven't been checked against measurements. On elemental metals, r²SCAN+rVV10 overbound 14 measured adatoms by a mean 12% of their bonds (0.41 eV), and RPBE erred by 5%. Against nine measured enthalpies of reactions among main-group gases, the bare electronic energies were off by a mean 2% (0.16 eV) in r²SCAN+rVV10, 8% in RPBE, 5% in rev-vdW-DF2 and 2% in HSE06. Against four of tungsten's fluorides, which also lack spin–orbit coupling, r²SCAN+rVV10 overbound by a mean 7% (0.9 eV). Removal energies haven't been checked against measurements, and aren't etch rates. They can jump by several eV between coverages, with how well the hole heals. Of about 1,600 whose remaining atoms another calculation also reached, a fifth were over 10% lower with the rest in its lowest known form. RPBE's removal energies can be far below the others'. In one test each on Si, TiN and HfO₂, relaxing the slabs in RPBE at its own volume raised them by 1, 5 and 19% (up to 0.65 eV), which closed under a fifth of that difference. A second search, twice as hard and from another seed, ended over 0.05 eV a cell above or below the first in 3 of 78 plain overlayers, and in 33 of 76 rebuilt layers. Those 33 differed by a median 3% of the mean reaction energy (0.04 eV), and four by over 10%. On the same structures and one k-point, VASP differed from our DFT code by a mean 0.7% in both 173 reaction energies (0.01 eV) and 100 removal energies (0.03 eV).", "lowest_structure_in_r²SCAN+rVV10": "The added atoms lie on the surface, and break none of its back bonds.", "reaction_energies_eV (negative is downhill)": [{"reaction": "NH₂(surface) + HBr(g) → Br(surface) + NH₃(g)", "mean_from_the_starting_surface": {"r²SCAN+rVV10": -0.42, "RPBE": -0.41, "rev-vdW-DF2": -0.39, "HSE06": -0.37}, "methods_on_its_sign": "they agree"}, {"reaction": "NH₂(surface) + 1/2 Br₂(g) → Br(surface) + 1/2 N₂(g) + H₂(g)", "mean_from_the_starting_surface": {"r²SCAN+rVV10": 0.05, "RPBE": -0.08, "rev-vdW-DF2": 0.01, "HSE06": 0.2}, "methods_on_its_sign": "they disagree"}], "the_modified_layer": {"about": "All in r²SCAN+rVV10, as means over each group. For the surface's own atoms, two numbers are the values before and after the modification. Bonds are judged by distance. A back bond joins two of the starting surface's atoms, other than H and terminal groups, and counts as broken once it's 25% longer or another atom has gone into it. ICOHP (more negative for a stronger covalent bond, and not a bond energy) and the bond order ICOBI come from our DFT code's own, still provisional projection, and compare only between bonds of the same elements. Bader's charges are left out where their basins are in doubt. Löwdin's depend on the projection, and show only trends.", "added_atoms": [{"atoms": "1 Br, bonded to 1 Si", "height_over_those_Å": 2.03, "Bader_charge_e": -0.76, "Löwdin_charge_e": -0.29, "Br–Si": {"length_Å": 2.294, "ICOHP_eV": -5.87, "ICOBI": 0.77}}], "lowest_and_highest_added_atom_over_the_starting_top_Å": [-0.27, -0.27], "mean_distance_to_the_nearest_like_added_atom_Å": {"Br": 13.16}, "the_surface's_atoms": [{"atoms": "1 Si, bonded to 1 Br of the added atoms", "rise_Å": -0.04, "Bader_charge_e": [3.22, 3.12], "change_of_Löwdin_charge_e": -0.13, "back_bonds_an_atom": {"before": 3.0, "kept": 3.0}, "kept_back_bonds": {"to": "N", "length_Å": [1.723, 1.706], "ICOHP_eV": [-8.21, -8.33], "ICOBI": [0.793, 0.835]}}], "broken_back_bonds_in_the_cell": 0}, "levels_eV": {"about": "The edges are the highest filled and lowest empty levels on the mesh, from the vacuum over the top face. The whole slab's are often states of its untreated back, so the upper half's take only levels with a third or more of their weight above about the starting slab's middle, and can jump by 1 eV or more as a level crosses that share. They are a thin slab's, which may be surface states, and aren't the bulk's ionisation energy or electron affinity.", "edges": {"r²SCAN+rVV10": {"before": {"whole_slab": [-4.25, -0.52], "upper_half": [-4.41, -0.52]}, "after": {"whole_slab": [-4.58, -0.62], "upper_half": [-4.71, -0.62]}}, "HSE06": {"before": {"whole_slab": [-4.84, -0.63], "upper_half": [-5.01, -0.63]}, "after": {"whole_slab": [-5.17, -0.72], "upper_half": [-5.31, -0.72]}}}, "rise_of_the_vacuum_level_over_the_held_atoms'_potential": {"r²SCAN+rVV10": 0.33, "RPBE": 0.32, "rev-vdW-DF2": 0.32, "HSE06": 0.34}}, "other_structures": {"others_that_r²SCAN+rVV10_relaxed_to_within_0.01_to_0.2_eV_a_cell": 0, "some_with_other_sites_or_bonds (which needn't be the next lowest)": [{"r²SCAN+rVV10_energy_above_this_one_eV_a_cell": 1.1, "added_atoms": "1 Br bonded to 1 Si. Broken bonds of the surface's own: 1. New ones: 1."}]}, "structure": {"about": "Relaxed in r²SCAN+rVV10, in Cartesian Å, and without its 81 deepest atoms.", "cell": [[13.158, 0.0, 0.0], [-6.579, 11.395, 0.0], [0.0, 0.0, 29.0]], "added": ["Br 11.02 1.09 11.01"], "others": ["H -2.70 8.42 11.28", "H 7.25 1.06 11.28", "H 3.89 4.63 11.28", "H 0.62 4.82 11.28", "H 7.22 8.64 11.28", "H 2.03 1.93 11.27", "H 8.66 5.75 11.27", "H 2.15 9.55 11.26", "H 8.25 4.27 10.63", "H 1.81 8.05 10.61", "H 6.10 9.67 10.60", "H -0.49 5.86 10.60", "H 6.06 2.01 10.58", "H 1.73 0.45 10.58", "H -1.27 8.92 10.58", "H 5.32 5.14 10.57", "N 6.74 1.28 10.44", "N 8.66 5.17 10.44", "N 0.15 5.10 10.44", "N 6.72 8.90 10.43", "N -2.24 8.72 10.43", "N 2.10 1.38 10.43", "N 4.34 4.93 10.43", "N 2.11 8.99 10.43", "H 9.40 2.83 9.70", "H -0.54 2.95 9.69", "H -2.38 5.62 9.64", "H 4.17 9.41 9.64", "H -3.67 10.31 9.63", "H -0.50 10.67 9.63", "H 2.92 6.49 9.63", "H 4.15 1.82 9.62", "H 6.08 6.89 9.62", "N 8.77 7.60 9.19", "N 2.20 3.80 9.18", "N 2.18 11.39 9.14", "Si 1.14 5.15 9.02", "Si 7.72 8.96 9.02", "Si 3.90 4.03 9.02", "Si -2.68 7.82 9.02", "Si 8.12 6.01 9.02", "Si 1.54 2.21 9.02", "Si 1.53 9.79 9.02", "Si 7.72 1.36 9.02", "Si 10.45 0.19 8.98", "N 4.57 2.45 8.94", "N 4.57 10.04 8.94", "N -0.16 10.00 8.94", "N 2.17 6.52 8.94", "N 6.42 6.22 8.94", "N -2.01 6.25 8.94", "N -4.41 10.32 8.93", "N 8.74 2.72 8.93", "N -0.14 2.41 8.92", "N 4.39 7.60 7.65", "N -2.19 11.39 7.65", "N -2.19 3.80 7.65", "N 10.98 1.01 7.57", "Si -1.50 5.39 7.56", "Si 2.67 7.40 7.56", "Si -1.16 2.41 7.56", "Si 5.07 1.59 7.56", "Si -1.17 10.00 7.56", "N 6.80 9.01 7.56", "N -2.17 8.60 7.56", "Si 5.42 6.20 7.56", "N 4.41 4.80 7.56", "N 8.53 5.18 7.56", "Si -3.91 11.20 7.56", "N 0.22 5.22 7.56", "N 6.79 1.42 7.55", "Si 9.25 3.61 7.55", "N 1.95 8.97 7.55", "Si 5.08 9.18 7.55", "N 1.97 1.38 7.55"]}, "run_times": ["r²SCAN+rVV10 relaxation of the starting surface in our DFT code, with other functionals' single points (159 atoms): 418 s on 16 vCPUs (AMD EPYC).", "r²SCAN+rVV10 relaxations of a gas in our DFT code, with other functionals' single points, 5 runs (2 to 4 atoms): 29 to 321 s each on 8 vCPUs (AMD EPYC).", "relaxations with the treatment undone, on the learned potential PET-MAD-S (1.6): 517 s on 16 vCPUs (AMD EPYC).", "HSE06 single points in our DFT code, from r²SCAN+rVV10's states (159 atoms): 39 s on one H100.", "basin hopping on the learned potentials PET-MAD-XS and PET-MAD-S (1.6), 2 runs (157 atoms): 1,991 to 2,125 s each on 16 vCPUs (AMD EPYC).", "r²SCAN+rVV10 relaxations of a coverage's candidates in our DFT code, with other functionals' single points (157 atoms): 776 s on 16 vCPUs (AMD EPYC).", "relaxations with a learned potential, and not DFT (157 atoms): 1 s on one shared H100.", "a look for atoms to remove, on the learned potential PET-MAD-S (1.6): 2 s on 16 vCPUs (AMD EPYC).", "HSE06 single points in our DFT code, from r²SCAN+rVV10's states (157 atoms): 33 s on one H200."]}